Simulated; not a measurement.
{"step": "H2* + Br* → HBr* + H*", "face": "Al₃Sc(111)", "about": "Part of a network of reactions for the thermal atomic layer deposition of Al3Sc on itself. The slab was cut from the crystal at rev-vdW-DF2's lattice (a = 4.094 Å), and is 7.3 Å thick, with its lowest 50% of atoms held and Al and Sc outermost. In rev-vdW-DF2 it had the lowest surface energy of 9 endings of 5 low-index faces that aren't polar, each in its smallest cell, at chemical potentials midway between those of the film's equilibria with its two neighbouring solids. In rev-vdW-DF2's tests of this slab with Cl, CO and an adatom, a finer k-mesh than the energies' moved an energy of adsorption by up to 0.03 eV (2.3%), a wider cell (where the site was the same) by 0.04 eV (2.8%), and more held layers by 0.11 eV (7.6%), where the percentages are of those energies' mean size.", "method": "Plane-wave PAW DFT in our DFT code. rev-vdW-DF2 made the structures and vibrations, from starts that learned potentials proposed, and r²SCAN+rVV10, optB88-vdW and RPBE are single points on those structures. optB88-vdW is close kin to rev-vdW-DF2, so their agreement shows little, and RPBE has no dispersion, so it binds large fragments too weakly. A star marks what is adsorbed. Each fragment is alone in its cell on a clean face, where a film that grows is crowded and rough. Energies are electronic, with no zero-point energy unless they say so. The slab is Al48Sc16, with its lowest 32 atoms held, in a cell of 1.16 nm² by 27.5 Å, with a dipole correction. Its k-mesh is 2×2 shifted for structures and 3×3 shifted for energies, which are extrapolated from a Gaussian smearing of 0.2 eV. Each energy had a search for lower electronic states. rev-vdW-DF2's also tested for a magnet, and the other methods have spin only where it found one. Wavenumbers are with the slab held still, so by the reduced mass the stretch of a bond to one of its atoms is too low, by up to about half where that atom is much the lighter. Reactants and products are each at their lowest found, and apart, from runs that aren't among those timed here. For a metal complex that any cycle doses, a whole silane, H2, O2, O3 and N2O, that is only among the forms in which it lands from the gas. Atoms count as bonded within 1.22 times the sum of their covalent radii plus 0.1 Å, and hollows of different stacking aren't told apart.", "search": "The learned potential PET-MAD began 18 scans and 40 guesses with the bonds half made, and refined the lowest, which it also tried at 24 other places. Another learned potential climbed from 32 copies of the lowest tops. DFT tried 3 of the lowest paths, and a lower one may exist. Moves between sites and conformers are taken to be faster than the step. One calculator jumped between all these structures, which is the likely cause of any warning on its trajectory's energy.", "known_errors": ["Against 15 barriers of small molecules on Ru, Rh, Ir and NiAl, derived from measurements (three are those of functionals that match molecular beams, one of them RPBE), the mean absolute error was 0.41 eV (46% of the mean size) in rev-vdW-DF2, 0.50 (55%) in r²SCAN+rVV10, 0.35 (39%) in optB88-vdW and 0.16 (18%) in RPBE. On average rev-vdW-DF2 put the 7 from the gas 0.56 eV (77%) too low, the 5 splittings on the surface 0.29 eV (31%) too low and the 3 recombinations 0.28 eV (22%) too high. In rev-vdW-DF2, 29 differences between them of over 0.2 eV (0.87 on average) were 58% off, and 86% had the right sign. So rev-vdW-DF2 missed our pass mark (0.2 eV and 25%, with differences under 50% off and 85% right in sign). RPBE met it. Trends between faces are barely tested. No measured case had a halogen, a precursor or a large ligand, or was on Mo or a silicide.", "A random 162 steps were searched again on PET-MAD alone, about three times as hard and from another seed. In rev-vdW-DF2 its top was over 0.1 eV lower (about 14% of a typical barrier) in 24, and that much higher in 11. Only 10 of the lower ones were converged saddles that lead to the products, and those were at most 0.5 eV lower.", "As a test of the program alone, VASP made r²SCAN+rVV10 single points on the same structures for 1099 steps of smaller fragments without spin. Its barriers differed from our DFT code's by a mean 0.004 eV (0.6% of their mean size), and by at most 0.03."], "outcome": "The top is a saddle that was converged on DFT's forces, with a negative curvature along its mode. DFT relaxations from its two sides gave the structures before and after it. Those could stop at 0.05 eV/Å, so either may be a shelf and no true minimum.", "top_above_the_reactants_eV": {"rev-vdW-DF2": 1.4, "r²SCAN+rVV10": 1.4, "optB88-vdW": 1.42, "RPBE": 1.27, "range": "0.15 eV, 11% of their mean size (0.02 eV without RPBE)"}, "reaction_energy_eV": {"rev-vdW-DF2": 1.31, "r²SCAN+rVV10": 1.3, "optB88-vdW": 1.33, "RPBE": 1.19, "range": "0.14 eV, 11% of their mean size (0.03 eV without RPBE)", "signs": "agree"}, "rates": {"about": "By transition-state theory, at kT/h over the highest in free energy of the top and the two sides, with no tunnelling, diffusion or count of equivalent paths. Where two fragments meet, a constant is per site, and is to be multiplied by both coverages. The adsorbate's atoms vibrate harmonically on a rigid slab, with imaginary modes and those under 50 cm⁻¹ raised to that, which understates the entropy of what is loosely bound.", "°C": [200, 300, 400], "forward": {"rev-vdW-DF2_zero_point_change_to_the_top_eV": -0.07, "rev-vdW-DF2_prefactor_over_the_top_at_300_°C_per_s": "9.9e+12", "log10_rate_constant_per_s": {"rev-vdW-DF2": [-1.2, 1.3, 3.0], "r²SCAN+rVV10": [-1.1, 1.3, 3.1], "optB88-vdW": [-1.4, 1.1, 2.9], "RPBE": [0.2, 2.4, 4.0], "range": [1.6, 1.3, 1.1], "range_without_RPBE": [0.3, 0.2, 0.2]}}, "backward": {"rev-vdW-DF2_zero_point_change_to_the_top_eV": -0.03, "rev-vdW-DF2_prefactor_over_the_top_at_300_°C_per_s": "8.8e+12", "log10_rate_constant_per_s": {"rev-vdW-DF2": [12.2, 12.4, 12.5], "r²SCAN+rVV10": [12.2, 12.4, 12.5], "optB88-vdW": [12.2, 12.4, 12.5], "RPBE": [12.3, 12.5, 12.6], "range": [0.1, 0.1, 0.1], "range_without_RPBE": [0.0, 0.0, 0.0]}}}, "in_rev-vdW-DF2": {"apart": {"H2*": "H to 1 Sc (×2)", "Br*": "Br to 2 Al and 1 Sc", "HBr*": "Br to 1 Sc", "H*": "H to 2 Al and 1 Sc"}, "along_the_path": {"before": {"eV_against_the_top_on_the_structures_mesh": -1.05, "parting_H1–H2_Å": 0.79, "forming_H1–Br3_Å": 2.93, "bonded": "H to 1 Sc (×2); Br to 2 Al and 1 Sc"}, "top": {"eV_against_the_top_on_the_structures_mesh": 0.0, "parting_H1–H2_Å": 1.81, "forming_H1–Br3_Å": 1.46, "bonded": "H to 2 Al and 1 Sc; Br to 1 Sc"}, "after": {"eV_against_the_top_on_the_structures_mesh": -0.08, "parting_H1–H2_Å": 2.88, "forming_H1–Br3_Å": 1.45, "bonded": "H to 2 Al and 1 Sc; Br to 1 Sc"}}, "at_the_top": {"bonds_to_the_slab_Å": {"H2–Al(s)": [1.9, 1.91], "H2–Sc(s)": [2.04], "Br3–Sc(s)": [3.12]}, "own_bonds_Å": {"H1–Br3": 1.46}, "bader_charge_e": -0.9, "bader_charges_e": {"H1": 0.15, "H2": -0.85, "Br3": -0.2}, "work_function_eV": {"clean": 4.43, "with_it": 4.26}, "d_band_centre_of_the_bonded_atoms_when_clean_eV": 1.95, "largest_move_of_a_slab_atom_Å": 0.13, "wavenumbers_cm-1": "268i 24 39 60 98 631 864 1069 2252", "structure_Å": "H1 0.00 0.00 2.50; H2 0.61 0.33 0.83; Br3 -1.17 -0.67 3.05; Sc(s) -0.99 -0.58 -0.07; Al(s) 1.94 -0.67 -0.09; Al(s) 0.41 2.00 -0.08"}}, "run_times": ["a search for a fragment's poses with the learned potential PET-MAD (66 atoms): 168 s on 16 vCPUs (AMD EPYC).", "a search for a step's saddles with the learned potential PET-MAD (67 atoms): 1,242 s on 16 vCPUs (AMD EPYC).", "rev-vdW-DF2 search for a saddle and its ends in our DFT code, with the learned potential PET-MAD choosing the steps, 2 runs (67 atoms): 240 to 474 s each on 16 vCPUs (AMD EPYC).", "rev-vdW-DF2 relaxation of a slab in our DFT code (64 atoms): 17 s on 16 vCPUs (AMD EPYC).", "rev-vdW-DF2 single point on a slab in our DFT code, with a search for lower electronic states, 3 runs (64 to 67 atoms): 16 to 157 s each on 16 vCPUs (AMD EPYC).", "r²SCAN+rVV10 single point on a slab in our DFT code, with a search for lower electronic states, 2 runs (64 to 67 atoms): 79 to 87 s each on 16 vCPUs (AMD EPYC).", "optB88-vdW single point on a slab in our DFT code, with a search for lower electronic states, 2 runs (64 to 67 atoms): 23 to 38 s each on 16 vCPUs (AMD EPYC).", "RPBE single point on a slab in our DFT code, with a search for lower electronic states, 2 runs (64 to 67 atoms): 19 to 28 s each on 16 vCPUs (AMD EPYC).", "searches for saddles and their ends with a learned potential, and not DFT (67 atoms): 27 s on one shared H100.", "rev-vdW-DF2 force constants of an adsorbate by finite differences in our DFT code (67 atoms): 130 s on 16 vCPUs (AMD EPYC)."]}